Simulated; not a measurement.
{"formula": "La2CrO5", "space_group": "Pnma", "property": "effective masses", "method": {"name": "r²SCAN+U without spin–orbit coupling or phonons, as the bare bands' conductivity masses, averaged over each edge's carriers at 300 K", "program": "The DFT code and BoltzTraP2 26.3.1"}, "notes": ["A carrier's mass is the harmonic mean over directions.", "The distance to the next band is the least at one k-point, among the states within 0.1 eV of the edge.", "The moments are held in their order, which a real crystal may have lost at 300 K. Another order, even of nearly the same energy, can halve or double a heavy mass.", "Values are capped at 50 mₑ. A heavier mass is only rough, and the interpolation's noise can make it far too light.", "These masses can depend strongly on the U, and with the same U two codes differed by a quarter in one of our tests. Real carriers in such a crystal may hop as small polarons, which are left out.", "Coordinates of k are in the reciprocal axes of the conventional cell.", "The remaining notes are on the crystal's structure and ground state.", "In our tests on oxides, the gap in r²SCAN with a U missed measured ones by 0.5 eV on average, and was about as often too wide as too narrow.", "r²SCAN+U can choose the wrong magnetic order, or give one to a crystal that really has none."], "caution": "Some of these results are doubtful; see the notes after them.", "values": {"electron_mass_mₑ": 17, "electron_masses_by_direction_mₑ": {"along b": 9.7, "along c": 15, "along a": "over 50"}, "electron_density_of_states_mass_mₑ": 16, "effective_density_of_conduction_states_at_300_K_per_cm3": 1.6e+21, "conduction_bottom_at": "near k = (0, 0.4, 0)", "distance_to_the_next_conduction_band_of_its_spin_eV": 0.0, "hole_mass_mₑ": 2.7, "hole_masses_by_direction_mₑ": {"along b": 0.9, "along c": "over 50", "along a": "over 50"}, "hole_density_of_states_mass_mₑ": 14, "effective_density_of_valence_states_at_300_K_per_cm3": 1.3e+21, "valence_top_at": "zone-boundary point k = (0.5, 0, 0)", "distance_to_the_next_valence_band_of_its_spin_eV": 0.0}, "structure": {"cell": {"a": 10.919, "b": 4.013, "c": 11.043}, "sites": [["La", "4c", 0.0875, 0.25, 0.2135], ["La", "4c", 0.1382, 0.25, 0.5597], ["Cr", "4c", 0.1991, 0.25, 0.8676], ["O", "4c", 0.0475, 0.25, 0.8199], ["O", "4c", 0.2273, 0.25, 0.0285], ["O", "4c", 0.2654, 0.25, 0.3707], ["O", "4c", 0.2929, 0.25, 0.733], ["O", "4c", 0.4885, 0.25, 0.0998]], "relaxed_in": "r²SCAN+U (U = 1 eV on Cr)", "starting_structure": "a calculated one from the Alexandria database"}, "ground_state": {"method": "r²SCAN+U", "program": "dft", "energy_above_hull_meV_per_atom": 41, "magnetic_order": "antiferromagnetic"}, "notes_on_the_results": {"notes": ["Electrons, whose edge lies at a point near k = (0, 0.4, 0): 9.65 mₑ along b, 14.6 along c and 110 along a, with a harmonic mean of 16.6. Their density-of-states mass, with all bands and valleys, is 15.7 mₑ. At the edge's own wavevector, the next band of its spin lies 0.04 eV higher. Among the states within 0.1 eV of the edge, that vertical distance falls to zero.", "Holes, whose edge lies at the zone-boundary point k = (0.5, 0, 0): 0.90 mₑ along b, 1600 along c and 5100 along a, with a harmonic mean of 2.70. Their density-of-states mass, with all bands and valleys, is 14.0 mₑ. Two bands of one spin meet at the edge, to within 5 meV.", "HSE06 puts the valence top at Γ, so the holes' masses may differ from these.", "The gap of these bands, 1.67 eV, is well under HSE06's, 3.18, but HSE06 can overstate the gaps of such compounds, so either may be the nearer."], "on_the_method": {"known_error": "We have no test on magnets or on bands as narrow as its electrons', whose masses depend strongly on the functional and the U, and whose real carriers often hop as small polarons."}}, "run_times": {"this_property": ["r²SCAN+U single point with band energies, 7 runs (32 atoms, 90 k-points, spin-polarised): from 49 s (bands at 1 k-point) to 6.8 min (bands at 320 k-points) on 16 vCPUs (AMD EPYC), summing to 23 min.", "BoltzTraP2, band interpolation and Boltzmann transport (32 atoms, 12 bands, 534 irreducible k-points): 12 s on 4 vCPUs (AMD EPYC).", "Together these used 6.1 vCPU-hours."]}}